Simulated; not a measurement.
{"formula": "PdCuAu2", "space_group": "P4/mmm", "property": "Mössbauer parameters", "of": {"nucleus": "197Au"}, "method": {"name": "r²SCAN", "program": "dft", "known_error": "Those of linear gold(I) were 11 to 38% too small, and those of square-planar gold(III) up to 1.9 mm/s off, most of all where the measured one is near zero."}, "notes": ["Spin–orbit coupling is left out, which can move the gradients at and beside Au. In our tests it moved some heavy elements' by next to nothing, and Bi's in Bi₂Se₃ by over half."], "caution": "The crystal's structure or ground state is in some doubt; see the notes after the results.", "structure": {"cell": {"a": 3.959, "c": 3.941}, "sites": [["Pd", "1a", 0, 0, 0], ["Cu", "1c", 0.5, 0.5, 0], ["Au", "2e", 0, 0.5, 0.5]], "relaxed_in": "r²SCAN", "starting_structure": "a calculated one from the Alexandria database"}, "values": {"sites": {"Au": {"isomer_shift_mm_per_s": null, "quadrupole_splitting_mm_per_s": -0.98, "Vzz_1e21_V_per_m2": -8.76, "asymmetry": 0.6, "Vzz_axis": "at right angles to c"}}}, "ground_state": {"method": "r²SCAN", "program": "dft", "energy_above_hull_meV_per_atom": 14, "magnetic_order": "none"}, "notes_on_the_results": {"notes": ["The parameters are for atoms at rest. Velocities are for the γ ray of 77.3 keV. The splitting has the sign of eQVzz, for the ground level's tabulated quadrupole moment Q of +547 mb (Stone, IAEA, INDC(NDS)-0833, 2021).", "At Au the isomer shift comes out as +0.88 mm/s.", "By Löwdin's projections in the DFT code, Au's d orbitals hold 9.75 electrons, and dxy + dx²−y² − (dxz + dyz)/2 − dz² is +0.01, with z along the axis of Vzz. These counts move charge from anions to cations, so they compare only between sites with like neighbours, and to about 0.03 electron. A positive imbalance makes Vzz more positive, but uneven p orbitals, which aren't counted, often outweigh it.", "The isomer shift is against a source in Pt, from the density at the nucleus by a straight line that is fitted to the measured shifts of 12 sites. It misses those by nearly a fifth of their range, so the shift isn't given as a value.", "The remaining notes are on the crystal's structure and ground state.", "Learned potentials relaxed some other structures of this formula and put them higher, and DFT didn't calculate them, so one may still be lower."]}, "run_times": {"this_property": ["r²SCAN single point with electric field gradients (4 atoms, 15,680 k-points): 66 s on 4 vCPUs (Intel Xeon).", "r²SCAN single point with electric field gradients on a coarser k-mesh as a check (4 atoms, 6,300 k-points): 30 s on 4 vCPUs (Intel Xeon).", "r²SCAN single point (4 atoms, 3,380 k-points): 26 s on 4 vCPUs (AMD EPYC).", "Together these used 8.1 vCPU-minutes."]}}